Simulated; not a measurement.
{"formula": "Bi2O2(SO4)", "space_group": "C2/c", "property": "band gap under pressure", "method": {"name": "r²SCAN, from cells of slightly less and more volume with the shape and atoms relaxed, at 0 K", "program": "dft", "known_error": "In our tests of r²SCAN on nine mostly stiff crystals without moments, the gap's dE/d ln V was on average 1.0 eV from the measured one and its dE/dP 7 meV per GPa, though a soft crystal's error per GPa can be many times that."}, "notes": ["The slopes leave out spin–orbit coupling, which can change them.", "The remaining notes are on the crystal's structure and ground state.", "With spin–orbit coupling a gap in r²SCAN is usually too narrow, so it needn't be nearer the real one than the gap without."], "caution": "Some of these results are doubtful; see the notes after them.", "structure": {"cell": {"a": 14.228, "b": 4.229, "c": 8.189, "beta": 106.65}, "sites": [["Bi", "8f", 0.1678, -0.0116, 0.0835], ["S", "4e", 0, 0.45, 0.25], ["O", "8f", 0.0084, 0.2461, 0.4006], ["O", "8f", 0.09, 0.3559, 0.7825], ["O", "8f", 0.2481, 0.4734, 0.6221]], "relaxed_in": "r²SCAN", "starting_structure": "a calculated one from the Open Quantum Materials Database"}, "values": {"gap_slope_with_pressure_meV_per_GPa": null, "gap_slope_with_log_volume_eV": null, "least_direct_gap_slope_with_log_volume_eV": null, "hydrostatic_bulk_modulus_GPa": 90.8}, "ground_state": {"method": "r²SCAN", "program": "dft", "energy_above_hull_meV_per_atom": 0, "band_gap_eV": 3.34, "band_gap_with_spin_orbit_eV": 2.69, "magnetic_order": "none"}, "notes_on_the_results": {"notes": ["With 2% less and more volume (steps of 0.02 in ln V), and the shape and atoms relaxed, the pressure changes by +2.06 and −1.57 GPa, which is a bulk modulus of 90.8 GPa. Each 1% of volume changes a by 0.17%, b by 0.49% and c by 0.33%, and the angles too.", "The r²SCAN gap changes by +19 meV when squeezed and by +5 meV when stretched. Those make no single slope. The squeezed side alone gives a dE/d ln V of −0.97 eV and the stretched side 0.23, and neither counts as a result.", "The least direct gap changes by +20 meV when squeezed and by +10 meV when stretched. Those make no single slope. The squeezed side alone gives a dE/d ln V of −0.99 eV and the stretched side 0.48, and neither counts as a result.", "The remaining notes are on the crystal's structure and ground state.", "Without spin–orbit coupling, a wide gap in r²SCAN of an oxide of Bi is typically within about 10% of the measured edge of absorption."]}, "run_times": {"this_property": ["r²SCAN relaxation in a fixed cell, 9 runs (18 atoms, 200 k-points): from 26 s (3 steps) to 60 s (6 steps) on 16 vCPUs, summing to 6.5 min.", "r²SCAN single point with band energies, 2 runs (18 atoms, 36 k-points): 6 s (bands at 48 k-points) and 6 s (bands at 45 k-points) on 16 vCPUs.", "r²SCAN single point with band energies (18 atoms, 36 k-points, bands at 30 k-points): 14 s on 4 vCPUs (AMD EPYC).", "Together these used 1.8 vCPU-hours."]}}